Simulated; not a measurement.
{"material": "a (110) superlattice of perovskite SrTiO₃ and LaAlO₃, with 3 and 1 planes of cations in turn, stress-free", "wanted": "its permittivity, soft modes and gap, as a capacitor's dielectric", "series": ["a (110) superlattice of perovskite SrTiO₃ and another oxide, with 3 and 1 planes of cations in turn, stress-free: that oxide changes", "a (hkl) superlattice of perovskite SrTiO₃ and LaAlO₃, with 3 and 1 planes of cations in turn, stress-free: the layers' plane changes", "a (110) superlattice of perovskite SrTiO₃ and LaAlO₃, stress-free: the number of planes of each changes"], "method": "Plane-wave PAW DFT in VASP 6.6.1 (a patched build, r10), at 0 K and without spin, in a neutral periodic cell, Sr₆La₂Ti₆Al₂O₂₄. It has a cutoff of 600 eV, mostly the GW potentials, a correction for Pulay stress, and 8 k-points, moved a quarter of a step off Γ. The learned potential PET-MAD searched for distortions from 34 shaken starts, and PBEsol relaxed its lowest minimum. Each functional relaxed the atoms and the lattice itself, and went on downhill wherever a vibration at Γ was unstable, alone or with a strain, whose stiffness was taken from the learned potential. So only distortions with this cell's period were tried. Force constants are by central differences: along all 117 directions in PBEsol, and along the soft and polar ones (16 in r²SCAN+rVV10 and 17 in the LDA) in the others, with PBEsol's between the rest. Optical permittivities and Born charges are by perturbation theory, which VASP doesn't have for meta-GGAs. So each permittivity that is labelled r²SCAN+rVV10 has that functional's structure and forces, but PBEsol's optical part and Born charges on that structure. For fields of 1 MV/cm, the atoms are relaxed at fixed strain under the field's forces on their zero-field Born charges, with the symmetry that the field leaves. Gaps are on a finer mesh through Γ. A hybrid's is for the r²SCAN+rVV10 structure, as PBEsol's gap there plus the hybrid's change from it on a coarse mesh. The dielectric-dependent hybrid is PBE0 with its share of exact exchange set to 1 over PBEsol's mean optical permittivity there.", "definitions": "Permittivities are relative and at fixed strain, for one domain with classical ions at 0 K, and have no part from moving walls, hopping defects or carriers. a, b and c are the conventional axes of the ideal perovskite structure, as this cell deforms them. Where it shears them, values along a, b and c are along the three perpendicular directions that lie nearest to them. A mean is a third of the trace. A numerical range is for every force constant being 0.1 eV/Å² stiffer or softer, and a permittivity is given as over a value where a direction that carries a dipole is too flat to resolve. The permittivity between two fields is the change in electric displacement over the change in field, each applied to the relaxed cell. An axis's soft mode is the lowest transverse vibration that gives at least a tenth of the ions' permittivity along it, or else the one that gives most. Where several give about a tenth, a slight change in the forces can change which that is. A negative frequency is an imaginary one. A polar distortion is one that allows a polarisation which the ions on their ideal sites wouldn't, and may be only a dopant's off-centring. Shifts are from the nearest ideal sites, less the anions' mean shift. Their polarisation has no part from the electrons, and includes that of the atoms that move around a dopant or vacancy, which isn't ferroelectricity. Space groups hold within 0.012 Å, and coordinations are Hoppe's effective ones. A cell's framework is the bonds of the cations on Ti's sites, up to 1.3 times each one's mean length. The cell counts as its phase while it keeps most of the ideal framework's bonds, gains few others, and keeps roughly its shape, so it may be tilted, distorted, or rebuilt around a dopant.", "known_errors": ["Against measurements, where the first method is judged by marks that were set beforehand. In these checks alone, a cell with any polar distortion counts as having a 1/ε of 0, since none of the measured crystals is ferroelectric.", "1/ε of titanates and KTaO₃ at room temperature, in r²SCAN+rVV10, PBEsol and the LDA: 5 values are off by a mean 46%, 61% and 32%, or with signs −43%, −61% and −12% (mark 20%). That misses. Scored again afterwards, with each polar cell's own permittivity: 5 values are off by a mean 36%, 42% and 32%, or with signs −33%, −41% and −12%.", "1/ε of rutile, titanates and BaZrO₃ under 50 K, in r²SCAN+rVV10, PBEsol and the LDA: 6 values are off by a mean 32%, 49% and 31%, or with signs −27%, −49% and −2.7% (mark 20%). That misses.", "1/ε between undoped oxides or their axes, in r²SCAN+rVV10, PBEsol and the LDA: 20 changes are off by 23%, 24% and 26% of their mean size (mark 50%); the sign is right in 20, 20 and 20 of 20 (mark 80%). That passes. Scored again afterwards, with each polar cell's own permittivity: 20 changes are off by 24%, 26% and 26% of their mean size; the sign is right in 20, 19 and 20 of 20.", "Whether a crystal, alloy or strained film is ferroelectric when cold, in r²SCAN+rVV10, PBEsol and the LDA: it's right in 17, 15 and 17 of 19 (mark 80%). That passes.", "SrTiO₃'s permittivity between ±1 MV/cm at room temperature, from a fit that is probably extrapolated, and which of two directions in rutile a field lowers more, in r²SCAN+rVV10, PBEsol and the LDA: 1 value is off by 39%, 54% and 17%, or with signs 39%, 54% and 17% (mark 30%); the sign is right in 1, 1 and 1 of 1 (mark 100%). That misses.", "Undoped oxides' soft modes at room temperature, in r²SCAN+rVV10, PBEsol and the LDA: 11 values are off by a mean 17%, 27% and 15%, or with signs −14%, −27% and −9% (mark 15%). That misses.", "Undoped oxides' lattice constants at room temperature, in r²SCAN+rVV10, PBEsol and the LDA: 12 values are off by a mean 0.2%, 0.3% and 1.2%, or with signs −0.2%, −0.3% and −1.2% (mark 0.5%). That passes.", "Undoped oxides' optical permittivity, which for the first method is PBEsol's on its structure, in r²SCAN+rVV10, PBEsol and the LDA: 7 values are off by a mean 15%, 16% and 15%, or with signs 15%, 16% and 15% (mark 10%). That misses.", "Undoped oxides' gaps, mostly optical ones, in HSE06, the dielectric-dependent hybrid, r²SCAN+rVV10, PBEsol and the LDA: 18 values are off by a mean 8%, 6%, 29%, 42% and 40%, or with signs −2.6%, 3.0%, −29%, −42% and −40% (mark 10%); 11 changes are off by 38%, 20%, 38%, 48% and 43% of their mean size (mark 50%); the sign is right in 10, 11, 10, 9 and 10 of 11 (mark 80%). That passes.", "No superlattice has a check against measurements.", "Undoped SrTiO₃ is slightly ferroelectric here in r²SCAN+rVV10 and PBEsol, but not in the LDA, so a change that undoes this can raise its permittivity. The real crystal isn't polar even when cold, because of its ions' quantum motion, which is left out here.", "A ferroelectric cell's permittivity is that of one frozen domain. So a dopant or strain that makes it more polar can lower it here, and yet raise it at room temperature, by bringing the Curie point nearer. No such permittivity has a check against measurements.", "A finer k-mesh moved a soft mode's force constant by up to 0.1 eV/Å² in rutile, anatase and SrTiO₃, which is about 3% of a permittivity of 100, and 30% of one of 1,000. Equivalent axes can differ by as much. Four cases were repeated whole on finer meshes, which moved their gaps by under 1%.", "In the first 63 repeats in Quantum ESPRESSO, with other potentials, PBEsol's 1/ε differed by a median 3%. Soft crystals differed more: KTaO₃'s permittivity was about 330 here and 2,500 there, and BaO's 109 and 75.", "The learned potential slightly favours polar forms. Of the first 135 cells that were searched again from another seed, two ended lower, by 1 and 4 meV per formula unit. "], "doubts": ["Some of these results are doubtful; see the notes after them."], "static_permittivity_normal_to_the_layers": {"r²SCAN+rVV10": 91.2, "PBEsol": 108, "LDA": 77.6}, "static_permittivity_along_a_b_c": {"r²SCAN+rVV10": [81.3, 81.3, 153], "PBEsol": [93.5, 93.5, 208], "LDA": [72.0, 68.4, 115]}, "mean_static_permittivity": {"r²SCAN+rVV10": 105, "PBEsol": 132, "LDA": 85.1}, "principal_static_permittivities": {"r²SCAN+rVV10": [71.4, 91.2, 153], "PBEsol": [79.4, 108, 208], "LDA": [62.6, 77.8, 115]}, "optical_permittivity_along_a_b_c": {"PBEsol on the r²SCAN+rVV10 structure": [5.79, 5.79, 5.82], "PBEsol": [5.77, 5.77, 5.8], "LDA": [5.74, 5.81, 5.8]}, "normal to the layers": {"static_permittivity's_numerical_range": {"r²SCAN+rVV10": [87.8, 95.0], "PBEsol": [103, 113], "LDA": [75.1, 80.3]}, "permittivity_between_fields_of_±1_MV_per_cm": {"r²SCAN+rVV10": 88.5, "PBEsol": 103, "LDA": 76.5}, "polarisation_gained_in_each_field_uC_per_cm2": {"r²SCAN+rVV10": [7.75, 7.75], "PBEsol": [9.01, 9.01], "LDA": [6.69, 6.69]}, "energy_stored_in_each_field_J_per_cm3": {"r²SCAN+rVV10": [3.8, 3.8], "PBEsol": [4.4, 4.4], "LDA": [3.31, 3.31]}}, "soft_mode_along_a_b_c_per_cm": {"r²SCAN+rVV10": [109, 109, 81], "PBEsol": [100, 100, 70], "LDA": [115, 115, 86]}, "its_share_of_the_ions'_permittivity": {"r²SCAN+rVV10": [0.24, 0.24, 0.34], "PBEsol": [0.28, 0.28, 0.5], "LDA": [0.12, 0.11, 0.17]}, "the_cell's_lowest_and_highest_optical_vibration_per_cm": {"PBEsol": [27, 818]}, "gap_eV": {"r²SCAN+rVV10": 2.51, "PBEsol": 2.18, "LDA": 2.19, "HSE06": 3.65, "dielectric-dependent hybrid": 3.68}, "dielectric-dependent_hybrid's_share_of_exact_exchange": 0.172, "space_group": {"r²SCAN+rVV10": "Pmma", "PBEsol": "Pmma", "LDA": "P2_1/m"}, "a_b_c_A": {"r²SCAN+rVV10": [3.865, 3.865, 3.873], "PBEsol": [3.862, 3.862, 3.864], "LDA": [3.816, 3.841, 3.828]}, "angles_deg": {"r²SCAN+rVV10": [90.0, 90.0, 90.0], "PBEsol": [90.0, 90.0, 90.1], "LDA": [90.0, 90.0, 90.0]}, "volume_per_formula_unit_A3": {"r²SCAN+rVV10": 57.87, "PBEsol": 57.64, "LDA": 56.13}, "mean_polar_shift_of_Ti_along_a_b_c_A": {"r²SCAN+rVV10": [0.0, 0.0, 0.0], "PBEsol": [0.0, 0.0, 0.0], "LDA": [0.0, 0.0, 0.0]}, "mean_angle_at_the_anions_that_join_octahedra_deg": {"r²SCAN+rVV10": 171.6, "PBEsol": 169.6, "LDA": 169.9}, "saddles_that_it_left": {"LDA": ["Pmma, with a vibration that is unstable only if the strain follows, for a gain of 0.29 meV per formula unit"]}, "what_explains_them_in_r²SCAN+rVV10": {"by_element": {"Sr": {"mean_bond_A": 2.727, "shortest_bond_A": 2.579, "coordination": 11.5, "largest_shift_A": 0.05, "mean_PBEsol_born_charge_along_a_b_c_e": [2.58, 2.58, 2.54]}, "La": {"mean_bond_A": 2.671, "shortest_bond_A": 2.489, "coordination": 11.3, "largest_shift_A": 0.03, "mean_PBEsol_born_charge_along_a_b_c_e": [4.35, 4.35, 4.29]}, "Ti": {"mean_bond_A": 1.945, "shortest_bond_A": 1.943, "coordination": 6.0, "largest_shift_A": 0.03, "mean_PBEsol_born_charge_along_a_b_c_e": [6.57, 6.57, 7.07]}, "Al": {"mean_bond_A": 1.921, "shortest_bond_A": 1.908, "coordination": 6.0, "largest_shift_A": 0.0, "mean_PBEsol_born_charge_along_a_b_c_e": [3.96, 3.96, 2.99]}, "O": {"largest_shift_A": 0.21, "mean_PBEsol_born_charge_along_a_b_c_e": [-2.98, -2.98, -3.01]}}, "framework's_bonds": {"ideal": 48, "lost": 0, "new": 0}, "valence_edge": {"over_the_mean_potential_at_the_oxygen_cores_eV": 122.18, "elements'_shares": {"O": 0.96}}, "conduction_edge": {"over_the_mean_potential_at_the_oxygen_cores_eV": 124.69, "elements'_shares": {"Ti": 0.9, "O": 0.06}}}, "changes": {"from": "perovskite SrTiO₃, stress-free", "1000 over the mean static permittivity": {"r²SCAN+rVV10": 8.0, "PBEsol": 4.5, "LDA": 10.3, "methods_agree_on_the_sign": "yes"}, "the gap, in eV": {"r²SCAN+rVV10": 0.13, "PBEsol": 0.06, "LDA": 0.21, "HSE06": 0.16, "dielectric-dependent hybrid": 0.26, "methods_agree_on_the_sign": "yes"}}, "r²SCAN+rVV10_structure": {"cell_A": [[3.865, -3.865, 0.0], [0.0, 0.0, 7.747], [-7.732, -7.732, 0.0]], "fractional_positions": {"Sr": "0.5006 0.0000 0.7500; 0.4994 0.5000 0.7500; 0.9976 0.0000 0.4952; 0.0024 0.5000 0.4952; 0.9976 0.0000 0.0048; 0.0024 0.5000 0.0048", "La": "0.4944 0.0000 0.2500; 0.5056 0.5000 0.2500", "Ti": "0.0000 0.2500 0.7500; 0.0000 0.7500 0.7500; 0.5000 0.2500 0.4969; 0.5000 0.7500 0.4969; 0.5000 0.2500 0.0031; 0.5000 0.7500 0.0031", "Al": "0.0000 0.2500 0.2500; 0.0000 0.7500 0.2500", "O": "0.0276 0.0000 0.7500; 0.2511 0.2645 0.8763; 0.9724 0.5000 0.7500; 0.2511 0.7355 0.8763; 0.7489 0.2355 0.8763; 0.7489 0.7645 0.8763; 0.4694 0.0000 0.4934; 0.2511 0.2645 0.6237; 0.7489 0.2355 0.6237; 0.5306 0.5000 0.4934; 0.2511 0.7355 0.6237; 0.7489 0.7645 0.6237; 0.0390 0.0000 0.2500; 0.2523 0.2669 0.3701; 0.9610 0.5000 0.2500; 0.2523 0.7331 0.3701; 0.7477 0.2331 0.3701; 0.7477 0.7669 0.3701; 0.4694 0.0000 0.0066; 0.2523 0.2669 0.1299; 0.7477 0.2331 0.1299; 0.5306 0.5000 0.0066; 0.2523 0.7331 0.1299; 0.7477 0.7669 0.1299"}}, "notes_on_the_results": {"doubts": ["In PBEsol a vibration is so flat that the space group, and the directions of any tilts or polarisation, aren't settled."]}, "run_times": ["a search with the learned potential PET-MAD, 3 runs (20 to 40 atoms): 97 to 183 s each on 16 vCPUs (AMD EPYC).", "PBEsol relaxation in VASP, 2 runs (40 atoms): 465 to 467 s each on 32 vCPUs (AMD EPYC).", "PBEsol forces on displaced atoms in VASP, 3 runs (40 atoms): 969 to 1,560 s each on 32 vCPUs (AMD EPYC, Intel Xeon).", "r²SCAN+rVV10 relaxation in VASP (40 atoms): 1,246 s on 32 vCPUs (AMD EPYC).", "PBEsol permittivity and Born charges by perturbation theory in VASP, 2 runs (40 atoms): 1,854 to 2,483 s each on 32 vCPUs (AMD EPYC).", "r²SCAN+rVV10 forces on displaced atoms in VASP, 3 runs (40 atoms): 766 to 1,092 s each on 32 vCPUs (AMD EPYC, Intel Xeon).", "r²SCAN+rVV10 relaxation under constant forces in VASP (40 atoms): 923 s on 32 vCPUs (AMD EPYC).", "r²SCAN+rVV10 levels on a fine mesh in VASP (40 atoms): 407 s on 32 vCPUs (Intel Xeon).", "PBEsol relaxation under constant forces in VASP (40 atoms): 507 s on 32 vCPUs (AMD EPYC).", "PBEsol levels on a fine mesh in VASP, 2 runs (40 atoms): 365 to 435 s each on 32 vCPUs (AMD EPYC).", "LDA relaxation in VASP, 2 runs (40 atoms): 402 to 613 s each on 32 vCPUs (AMD EPYC).", "LDA forces on displaced atoms in VASP, 5 runs (40 atoms): 253 to 1,188 s each on 32 vCPUs (AMD EPYC, Intel Xeon).", "LDA permittivity and Born charges by perturbation theory in VASP (40 atoms): 2,459 s on 32 vCPUs (AMD EPYC).", "LDA relaxation under constant forces in VASP (40 atoms): 431 s on 32 vCPUs (Intel Xeon).", "LDA levels on a fine mesh in VASP (40 atoms): 399 s on 32 vCPUs (AMD EPYC).", "HSE06 single point in VASP, 3 runs (20 to 40 atoms): 255 to 773 s each on 32 vCPUs (AMD EPYC, Intel Xeon).", "dielectric-dependent hybrid single point in VASP (40 atoms): 557 s on 32 vCPUs (AMD EPYC).", "PBEsol relaxation in VASP, 6 runs (20 atoms): 97 to 380 s each on 16 vCPUs (AMD EPYC, Intel Xeon).", "PBEsol forces on displaced atoms in VASP, 4 runs (20 atoms): 868 to 1,289 s each on 16 vCPUs (AMD EPYC, Intel Xeon).", "r²SCAN+rVV10 relaxation in VASP, 3 runs (20 atoms): 293 to 1,237 s each on 16 vCPUs (AMD EPYC).", "PBEsol permittivity and Born charges by perturbation theory in VASP, 2 runs (20 atoms): 805 to 1,308 s each on 16 vCPUs (AMD EPYC).", "r²SCAN+rVV10 forces on displaced atoms in VASP, 5 runs (20 atoms): 537 to 840 s each on 16 vCPUs (AMD EPYC).", "LDA relaxation in VASP, 2 runs (20 atoms): 229 to 856 s each on 16 vCPUs (AMD EPYC).", "LDA forces on displaced atoms in VASP, 3 runs (20 atoms): 135 to 360 s each on 16 vCPUs (AMD EPYC).", "PBEsol levels on a fine mesh in VASP, 2 runs (20 atoms): 130 to 176 s each on 16 vCPUs (AMD EPYC)."]}